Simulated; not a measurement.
{"material": "amorphous Ge₃₅As₃₀Se₃₅", "family": "selector and phase-change alloys", "design": {"base": "Ge", "second": "Se", "second_percent": 35, "third": "As", "third_percent": 30, "fourth": null, "fourth_percent": 0}, "nominal_atomic_percent": {"As": 30.0, "Ge": 35.0, "Se": 35.0}, "method": "One cell of this glass, which learned potentials quenched from the melt and DFT then relaxed. One cell's values scatter about the glass's. The melts were cooled under a load, which was chosen to bring six trial glasses near their measured densities. So fast a quench leaves more disorder than a real glass has, and the composition may really crystallise or unmix. VASP then calculated the cells in r²SCAN+rVV10 at one k-point, without spin. A cell counts as relaxed if no force is over 0.15 eV/Å. A learned potential proposes how the ions follow a strain or a field, and directions in which it slides are pinned. That can leave one cell's modulus a fifth too high. The moduli are Voigt's averages, an upper bound. Neighbours are counted within 0.4 Å of the sum of their covalent radii but not across four-membered rings, and their means are over the atoms. The mean bond length averages each kind of bond's median. The formation energy is from the elements' crystals and molecules, whose runs had their own cutoff and k-meshes, with no correction. The electrons' responses are plain r²SCAN's. The spectrum is of independent electrons on a finer mesh, with the empty bands raised by HSE06's shift. Tauc's line is fitted where α is 100,000 to 400,000 per cm. The index is at 1550 nm, from that spectrum alone. The index leaves out the defects' absorption, below the Tauc gap or under 0.25 eV in r²SCAN. A nearly gapless cell's index can be a fifth from the others'.", "check_against_measurements": {"summary": "Against measurements on chalcogenide films and glasses, this method's mean error, and its root-mean-square error in a change, were: density 3% low and 4% (32 cases, and 1 with no value); Young's modulus 14% low and 20% (32 cases); index 7% high and 11% (18 cases); dielectric constant κ 4% high and 24% (8 cases, and 2 with no value); Tauc gap 22% low and 29% (27 cases). Over amorphous materials of all sorts, they were 1% high and 2% for 50 bond lengths, and 1% high and 13% for 53 coordination numbers. Between like materials the Tauc gap did no better than predicting no change. There were too few cases to judge dielectric constant κ. No formation energy or thermal conductivity was compared.", "properties": {"density": {"bar": "met", "least_change_taken_as_resolved": "10%"}, "Young's modulus": {"bar": "missed, with an error in a change of 20%, against a bar of 13% and 44% for predicting no change", "least_change_taken_as_resolved": "22%"}, "refractive index": {"bar": "missed, with an error in a change of 11%, against a bar of 3.5% and 22% for predicting no change", "least_change_taken_as_resolved": "13%"}, "mean bond length": {"bar": "missed, with an error in a change of 2.7% among films, against a bar of 2% and 22% for predicting no change", "least_change_taken_as_resolved": "4%"}, "mean coordination number": {"bar": "missed, with an error in a change of 13% (15% among films), against a bar of 10% and 69% for predicting no change", "least_change_taken_as_resolved": "17%"}}, "failed": {"Tauc gap, between like materials": "an error in a change of 29%, against a bar of 9% and 24% for predicting no change"}}, "atoms_in_the_cell": {"As": 30, "Ge": 35, "Se": 35}, "density_g_per_cm3": 4.688, "youngs_modulus_gpa": 29.929, "mean_coordination": 3.0, "mean_bond_length_angstrom": 2.442, "formation_energy_ev_per_atom": -0.052, "static_dielectric_constant": 13.367, "refractive_index": 3.352, "tauc_gap_ev": 1.064, "bulk_modulus_gpa": 22.329, "shear_modulus_gpa": 11.722, "electronic_dielectric_constant": 9.923, "hse06_gap_between_levels_at_gamma_ev": 0.982, "failures": [], "structure_from_the_learned_potential": {"cubic_cell_side_angstrom": 13.893, "positions_angstrom": {"As": [[0.57, 4.215, 9.658], [0.355, 7.495, 8.319], [3.903, 5.543, 1.758], [12.4, 5.27, 6.25], [4.022, 11.619, 4.477], [7.576, 9.219, 11.052], [4.319, 8.17, 4.727], [10.646, 12.558, 11.098], [12.263, 3.16, 9.315], [2.542, 0.652, 2.228], [8.059, 7.958, 4.253], [11.469, 5.642, 2.364], [6.968, 5.426, 10.593], [6.023, 5.06, 0.562], [12.906, 6.739, 10.291], [7.569, 10.388, 4.651], [6.105, 0.109, 3.3], [10.238, 6.639, 12.981], [2.726, 12.144, 2.435], [11.16, 5.435, 9.16], [12.297, 3.708, 1.017], [10.611, 13.701, 7.206], [0.791, 5.213, 7.396], [5.491, 9.959, 3.393], [0.16, 3.145, 2.697], [13.048, 9.62, 12.925], [7.618, 1.495, 4.689], [9.951, 8.919, 1.717], [4.788, 1.467, 1.679], [8.429, 10.334, 13.069]], "Ge": [[8.91, 11.078, 2.65], [12.364, 9.516, 1.39], [7.719, 13.575, 8.488], [2.262, 5.016, 13.808], [2.599, 1.003, 4.637], [12.562, 11.877, 2.242], [2.788, 1.963, 11.53], [6.095, 4.416, 6.732], [0.63, 12.176, 3.713], [2.973, 10.622, 8.043], [11.439, 8.313, 11.533], [6.401, 3.627, 4.398], [10.394, 4.751, 11.376], [7.435, 12.878, 1.558], [5.026, 8.472, 10.618], [5.541, 7.904, 6.847], [5.257, 4.666, 12.167], [0.41, 7.851, 1.786], [2.759, 9.906, 5.668], [1.55, 10.101, 10.088], [6.359, 0.793, 6.708], [9.917, 10.219, 11.103], [4.334, 3.478, 3.05], [12.776, 12.023, 12.306], [10.178, 3.875, 3.426], [7.928, 7.088, 12.181], [0.882, 12.472, 10.828], [7.991, 7.406, 6.643], [7.381, 12.47, 12.493], [4.271, 13.579, 5.954], [13.299, 5.104, 3.927], [11.075, 9.717, 6.76], [12.385, 1.359, 3.465], [11.905, 12.616, 8.999], [1.678, 8.39, 12.564]], "Se": [[5.603, 12.109, 0.196], [13.795, 0.12, 9.298], [0.546, 10.088, 4.827], [9.407, 8.476, 8.161], [2.813, 3.337, 4.929], [0.112, 6.145, 0.047], [10.412, 8.193, 3.987], [10.686, 12.328, 3.66], [1.179, 6.699, 3.696], [2.324, 8.97, 0.999], [9.456, 1.287, 8.759], [3.595, 10.13, 11.682], [5.109, 2.303, 11.844], [12.798, 13.37, 0.418], [11.86, 2.909, 11.702], [8.299, 5.145, 7.282], [6.35, 12.926, 10.347], [0.455, 0.125, 5.307], [3.208, 12.994, 7.982], [9.018, 11.888, 7.392], [4.462, 5.94, 7.639], [2.252, 2.54, 9.274], [3.221, 5.899, 11.787], [5.286, 9.802, 8.359], [11.128, 2.675, 5.252], [10.365, 2.242, 1.717], [12.646, 10.389, 8.611], [12.81, 7.75, 6.413], [8.066, 4.96, 3.397], [8.529, 0.255, 13.72], [1.496, 2.815, 13.348], [2.663, 13.537, 12.033], [6.48, 7.39, 0.185], [8.335, 3.571, 11.269], [5.568, 2.555, 8.09]]}}, "structure_relaxed_by_dft": {"cubic_cell_side_angstrom": 13.883, "positions_angstrom": {"As": [[0.589, 4.332, 9.655], [0.225, 7.657, 8.293], [3.887, 5.496, 1.837], [12.288, 5.294, 6.275], [3.997, 11.604, 4.435], [7.255, 9.074, 10.995], [4.314, 8.137, 4.703], [10.861, 12.698, 11.288], [12.284, 3.243, 9.326], [2.466, 0.683, 2.258], [8.0, 7.908, 4.2], [11.519, 5.489, 2.243], [6.92, 5.375, 10.675], [6.002, 4.92, 0.676], [12.871, 6.918, 10.324], [7.564, 10.344, 4.599], [6.075, 0.069, 3.236], [10.197, 6.808, 12.876], [2.664, 12.141, 2.425], [11.193, 5.531, 9.162], [12.373, 3.439, 1.067], [10.84, 0.058, 7.307], [0.736, 5.343, 7.361], [5.467, 9.923, 3.382], [0.134, 2.987, 2.867], [13.072, 9.647, 12.873], [7.608, 1.409, 4.642], [9.905, 8.932, 1.535], [4.737, 1.47, 1.699], [8.496, 10.332, 12.69]], "Ge": [[8.887, 11.042, 2.574], [12.352, 9.471, 1.333], [7.79, 13.543, 8.434], [2.233, 4.937, 0.024], [2.57, 0.958, 4.675], [12.556, 11.79, 2.257], [2.817, 1.992, 11.519], [6.172, 4.361, 6.775], [0.597, 12.092, 3.771], [2.984, 10.505, 8.03], [11.312, 8.57, 11.386], [6.428, 3.571, 4.444], [10.374, 4.841, 11.377], [7.434, 12.841, 1.486], [4.817, 8.322, 10.624], [5.571, 7.848, 6.811], [5.227, 4.618, 12.246], [0.404, 7.792, 1.835], [2.76, 9.871, 5.638], [1.524, 10.068, 10.074], [6.384, 0.732, 6.69], [9.87, 10.505, 10.571], [4.328, 3.444, 3.15], [12.938, 12.064, 12.377], [10.163, 3.835, 3.433], [7.834, 7.08, 12.213], [0.999, 12.477, 10.832], [8.036, 7.414, 6.624], [7.359, 12.421, 12.374], [4.276, 13.533, 5.947], [13.25, 5.042, 3.965], [10.869, 9.847, 6.702], [12.29, 1.265, 3.653], [11.982, 12.779, 9.142], [1.655, 8.404, 12.623]], "Se": [[5.596, 12.078, 0.125], [0.07, 0.203, 9.34], [0.519, 10.009, 4.873], [9.154, 8.78, 8.194], [2.84, 3.279, 5.068], [0.09, 6.087, 0.099], [10.344, 8.093, 3.791], [10.645, 12.357, 3.574], [1.165, 6.622, 3.745], [2.31, 8.951, 1.091], [9.401, 1.394, 8.748], [3.482, 10.12, 11.708], [5.138, 2.265, 11.884], [13.135, 13.33, 0.544], [11.883, 3.02, 11.717], [8.369, 5.144, 7.293], [6.342, 12.865, 10.213], [0.45, 0.031, 5.391], [3.242, 12.881, 7.974], [9.209, 12.183, 7.007], [4.486, 5.869, 7.591], [2.32, 2.692, 9.277], [3.19, 5.816, 11.887], [5.297, 9.708, 8.36], [11.028, 2.701, 5.361], [10.356, 2.094, 1.814], [12.599, 10.6, 8.364], [12.564, 7.784, 6.399], [8.063, 4.916, 3.371], [8.569, 0.18, 13.634], [1.541, 2.709, 13.418], [2.862, 13.526, 11.916], [6.558, 7.237, 0.378], [8.357, 3.577, 11.355], [5.656, 2.487, 8.122]]}}, "run_times": ["melt and quench on a learned NEP in LAMMPS, and an anneal on PET-MAD-S 1.6, 6 runs (100 atoms): 912 to 1,420 s each on 4 vCPUs (AMD EPYC).", "r²SCAN+rVV10 relaxation in VASP, 6 runs (100 atoms): 367 to 1,261 s each on 16 vCPUs (AMD EPYC, Intel Xeon).", "r²SCAN response to a field in VASP, with no result: 5,042 s on 16 vCPUs (AMD EPYC).", "r²SCAN+rVV10 elastic constants in VASP, 6 runs (100 atoms): 660 to 935 s each on 16 vCPUs (AMD EPYC, Intel Xeon).", "HSE06 levels in VASP, 4 runs (100 atoms): 119 to 223 s each on 16 vCPUs (AMD EPYC, Intel Xeon).", "r²SCAN optical spectrum in VASP, 4 runs (100 atoms): 542 to 663 s each on 16 vCPUs (AMD EPYC, Intel Xeon).", "r²SCAN response to a field in VASP, 3 runs (100 atoms): 1,212 to 2,879 s each on 16 vCPUs (AMD EPYC, Intel Xeon).", "r²SCAN+rVV10 force constants in VASP, 3 runs (100 atoms): 396 to 554 s each on 16 vCPUs (AMD EPYC, Intel Xeon)."]}